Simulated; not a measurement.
{"formula": "NaGe", "space_group": "P2_1/c", "property": "spin–orbit splittings at the band edges", "method": {"name": "r²SCAN with spin–orbit coupling", "program": "dft", "known_error": "In our tests on 11 semiconductors with no atom heavier than tellurium, r²SCAN's split-off energies were typically 5% under the measured ones (in Carrier and Wei, arXiv:cond-mat/0403409), while its gaps are usually too narrow, and its spin splittings have had only one test against measurement (Sakano et al., arXiv:1205.3005)."}, "notes": ["The bands, and so the gap, were made self-consistent with spin–orbit coupling, with no atom moved.", "The crystal has an inversion, which with time reversal keeps every level twofold, so no band's spins are split.", "The remaining notes are on the crystal's structure and ground state.", "The gap in r²SCAN is typically 20 to 30% too narrow, by our tests."], "values": {"r²SCAN_gap_without_the_coupling_eV": 1.14, "r²SCAN_gap_with_the_coupling_eV": 1.14, "valence_top_at": "Γ", "conduction_bottom_at": "Γ", "valence_spin_splitting_meV": 0, "valence_spin_splitting_coefficient_α_eV_Å": 0, "conduction_spin_splitting_meV": 0, "conduction_spin_splitting_coefficient_α_eV_Å": 0}, "structure": {"cell": {"a": 11.763, "b": 6.643, "c": 11.418, "beta": 115.79}, "sites": [["Na", "4e", 0.0931, 0.0697, 0.2332], ["Na", "4e", 0.1409, 0.6446, 0.0502], ["Na", "4e", 0.3955, 0.6874, 0.8969], ["Na", "4e", 0.394, 0.163, 0.7637], ["Ge", "4e", 0.1248, 0.1824, 0.9938], ["Ge", "4e", 0.1946, 0.516, 0.3463], ["Ge", "4e", 0.3261, 0.5329, 0.595], ["Ge", "4e", 0.3225, 0.2073, 0.4753]], "relaxed_in": "r²SCAN", "starting_structure": "a calculated one from the Materials Project"}, "ground_state": {"method": "r²SCAN", "program": "dft", "energy_above_hull_meV_per_atom": 0, "magnetic_order": "none"}, "notes_on_the_results": {"notes": ["Without the coupling, neither edge is a threefold level that lies clear of the other bands, so no split-off energy is given."]}, "run_times": {"this_property": ["r²SCAN+SOC single point with band energies (32 atoms, 12 k-points, with a search for the band edges over many further k-points): 40 s on 16 vCPUs (AMD EPYC)."]}}